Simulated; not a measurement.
{"formula": "Co2ZrSn", "space_group": "P6_3/mmc", "property": "plasma frequency and Fermi velocity", "method": {"name": "r²SCAN", "program": "The DFT code and BoltzTraP2 26.3.1", "known_error": "In our tests on 28 metals, its plasma frequencies missed the measured ones by 13% in the median and were mostly too high, most of all in the magnets Fe and FeSn, at 1.7 and 2.6 times the measured."}, "notes": ["BoltzTraP2 interpolated the bands from 150 irreducible k-points. The sums over the Fermi surface are at 300 K, without spin–orbit coupling, averaged over magnetic domains. The plasma frequency is Drude's, unscreened. All electrons are taken to have one mean free path λ, which isn't calculated. Correlations that make electrons heavier are left out.", "These are the figures of the magnetic order that is given, and can change much with that order.", "The remaining notes are on the crystal's structure and ground state.", "r²SCAN puts the magnetic metals Cr, Fe and Co too low in energy beside many of their compounds, so one that has been made can seem unstable, most of all where that element is among its competing phases.", "r²SCAN can give a metal moments that are too large, or that the real one lacks, and can choose the wrong order."], "caution": "The crystal's structure or ground state is in some doubt; see the notes after the results.", "values": {"plasma_frequency_eV": 2.47, "rms_fermi_velocity_1e5_m_per_s": 2.89, "resistivity_times_mean_free_path_1e-16_ohm_m2": 24.8, "lowest_plasma_frequency_eV": 1.5, "highest_plasma_frequency_eV": 2.84, "resistivity_times_mean_free_path_along_best_axis_1e-16_ohm_m2": 19.5, "resistivity_times_mean_free_path_along_worst_axis_1e-16_ohm_m2": 54.5}, "structure": {"cell": {"a": 4.297, "c": 8.122}, "sites": [["Co", "4f", "1/3", "2/3", 0.6042], ["Zr", "2c", "1/3", "2/3", 0.25], ["Sn", "2a", 0, 0, 0]], "relaxed_in": "r²SCAN", "starting_structure": "a calculated one from the Open Quantum Materials Database"}, "ground_state": {"method": "r²SCAN", "program": "dft", "energy_above_hull_meV_per_atom": 85, "magnetic_order": "antiferromagnetic"}, "notes_on_the_results": {"notes": ["The plasma frequency is 2.84 eV in the ab plane and 1.50 along c, with a root mean square of 2.47. On their own k-mesh, these sums have 0.46 states per eV and atom at the Fermi level.", "The resistivity times λ is 19.5 × 10⁻¹⁶ Ω m² in the ab plane and 54.5 along c, with a harmonic mean of 24.8.", "The remaining notes are on the crystal's structure and ground state.", "The crystal lies 85 meV per atom above another structure of this formula, a measured one (COD 1524615) in space group Fm-3m.", "In its magnetic order, a distortion strains the crystal by up to 0.2%, which is averaged out in the structure that is given."]}, "run_times": {"this_property": ["r²SCAN single point with band energies, 3 runs (16 atoms, 432 k-points, spin-polarised): from 38 s (bands at 150 k-points) to 4.3 min (bands at 320 k-points) on 16 vCPUs, summing to 5.9 min.", "BoltzTraP2, band interpolation and Boltzmann transport, 2 runs (16 atoms): 3 s (14 bands, 63 irreducible k-points) and 4 s (16 bands, 150 irreducible k-points) on 4 vCPUs (AMD EPYC).", "Together these used 95 vCPU-minutes."]}}